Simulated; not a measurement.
{"formula": "CeS", "space_group": "Fm-3m", "property": "the elastic constants, and the bulk, shear and Young's moduli", "method": {"name": "small strains, starting from the crystal as relaxed in optB88-vdW", "program": "VASP 6.6.1", "run_in": "optB88-vdW", "as_run": ["VASP strained the relaxed crystal, in optB88-vdW."], "in_general": "The cell is strained slightly along each independent direction, its atoms are relaxed, and the elastic constants are read from the stresses, in the ground state's own method and magnetic order. The moduli are Hill's means for a dense polycrystal at 0 K. They say how a perfect crystal gives at first, and nothing of when it yields or breaks. Our DFT code, VASP or ABINIT gives the forces and stresses, and our own scripts fit the constants to them. Outside our DFT code they also relax the atoms, and they correct VASP's stress for its cutoff.", "caveats": ["The ground state's runs didn't search the filling of the open d or f shell, so a state of lower energy, perhaps with a gap, may have been missed."]}, "notes": ["VASP strained the relaxed crystal, in optB88-vdW."], "caution": "Some of these results are doubtful; see the notes after them.", "values": {"bulk_modulus_in_GPa": 78, "shear_modulus_in_GPa": 52, "Young's_modulus_in_GPa": 127}, "structure": {"cell": {"a": 5.721}, "sites": [["Ce", "4a", 0, 0, 0], ["S", "4b", 0.5, 0.5, 0.5]], "relaxed_in": "optB88-vdW", "starting_structure": "a measured one from the Crystallography Open Database"}, "notes_on_the_results": {"notes": ["Elastic constants in GPa (atoms relaxed under strains of about 2%, averaged over magnetic domains): C₁₁ = 226, C₁₂ = 4.3, C₄₄ = 29.1.", "A polycrystal, by Hill's mean: bulk modulus 78.2 GPa, shear modulus 51.5 GPa, Young's modulus 127 GPa, Poisson's ratio 0.23. The crystal is so anisotropic that the mean is only a rough guide, since Reuss's and Voigt's bounds put the shear modulus between 41.2 and 61.8 GPa."]}, "run_times": {"this_calculation": ["The learned potential PET-OMat, finite-difference Hessian to precondition DFT's relaxation, 5 runs (4 atoms): 1 s each on 4 vCPUs (AMD EPYC), summing to 5 s.", "VASP, optB88-vdW relaxation in a fixed cell for the elastic constants, 5 runs (4 atoms, 4,212 k-points, spin-polarised, 1 step): 4.5 to 39 min each on 16 vCPUs, summing to 1.7 h.", "Together these used 27 vCPU-hours."]}}